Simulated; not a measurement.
{"formula": "BaBS3", "space_group": "P1", "property": "electronic permittivity and Born charges", "method": {"name": "HSE06 perturbation theory, with the ions held, on the structure from r²SCAN+rVV10", "program": "dft", "known_error": "In our tests of HSE06 on 19 crystals without moments, the electronic permittivity was typically 2% from the measured one, and at worst 35% too low."}, "notes": ["Those differ slightly, which adds to the error of any difference between the runs, and can by itself fail a check.", "The indices and the reflectance, at normal incidence, hold well below the gap and above the vibrations, and the polarisability is by Clausius and Mossotti's relation. A single permittivity is a mean over directions, and the single index and the reflectance follow from the mean electronic permittivity. The principal indices are listed lowest first, and the birefringence is their spread.", "Tensors have x along a and y in the plane of a and b, and a Born tensor is that of the atom at its site's listed position, with a row for each direction of the field. An element's sites are numbered in the structure's order.", "The structure's stability wasn't tested in HSE06.", "The remaining notes are on the crystal's structure and ground state.", "The gap in r²SCAN+rVV10 is typically 20 to 30% too narrow, by our tests."], "caution": "Some of these results are doubtful; see the notes after them.", "structure": {"cell": {"a": 4.38, "b": 6.617, "c": 9.372, "alpha": 70.56, "beta": 78.41, "gamma": 89.7}, "sites": [["Ba", "1a", 0, 0, 0], ["Ba", "1a", 0.2081, 0.6814, 0.5655], ["B", "1a", 0.2783, 0.3272, 0.232], ["B", "1a", 0.5497, 0.592, 0.8777], ["S", "1a", 0.3848, 0.5874, 0.0752], ["S", "1a", 0.42, 0.0743, 0.2376], ["S", "1a", 0.5927, 0.3672, 0.8095], ["S", "1a", 0.638, 0.8687, 0.751], ["S", "1a", 0.8134, 0.6377, 0.3421], ["S", "1a", 0.9913, 0.3358, 0.3994]], "relaxed_in": "r²SCAN+rVV10", "starting_structure": "a calculated one from the Alexandria database"}, "values": {"electronic_permittivity": 4.25, "refractive_index": 2.06, "principal_refractive_indices": [1.883, 2.08, 2.211], "birefringence": 0.327, "reflectance_below_the_gap": 0.12, "electronic_polarisability_Å3_per_formula_unit": 15.5, "electronic_permittivity_tensor": [[3.76, -0.42, -0.24], [-0.42, 4.67, 0.08], [-0.24, 0.08, 4.33]], "born_charges_e": [{"site": "Ba1", "mean": 2.71, "tensor": [[2.8, -0.17, 0.08], [-0.1, 3.09, 0.08], [0.01, -0.14, 2.22]]}, {"site": "Ba2", "mean": 2.71, "tensor": [[2.81, -0.09, -0.11], [0.05, 2.0, 0.17], [0.1, 0.44, 3.32]]}, {"site": "B1", "mean": 1.53, "tensor": [[0.66, -0.55, -0.8], [-0.95, 2.36, 0.34], [-0.64, -0.52, 1.57]]}, {"site": "B2", "mean": 1.36, "tensor": [[-0.13, -0.04, -0.45], [0.05, 2.12, 0.16], [-0.45, 0.29, 2.08]]}, {"site": "S1", "mean": -1.23, "tensor": [[-0.5, 0.12, 0.28], [0.09, -1.31, 0.34], [0.33, 0.39, -1.87]]}, {"site": "S2", "mean": -1.79, "tensor": [[-1.27, 0.73, 0.2], [0.73, -2.79, -0.22], [0.16, 0.03, -1.32]]}, {"site": "S3", "mean": -1.64, "tensor": [[-1.31, 0.07, 0.09], [0.03, -2.13, -0.08], [0.06, -0.08, -1.48]]}, {"site": "S4", "mean": -1.73, "tensor": [[-1.37, -0.09, 0.18], [-0.1, -1.94, 0.06], [0.13, 0.1, -1.87]]}, {"site": "S5", "mean": -1.26, "tensor": [[-1.22, 0.19, -0.04], [0.11, -1.06, -0.03], [0.06, -0.36, -1.5]]}, {"site": "S6", "mean": -0.66, "tensor": [[-0.47, -0.17, 0.57], [0.1, -0.36, -0.82], [0.24, -0.16, -1.14]]}]}, "ground_state": {"method": "r²SCAN+rVV10", "program": "dft", "energy_above_hull_meV_per_atom": 55, "magnetic_order": "none"}, "notes_on_the_results": {"notes": ["The field's k-mesh was a little too coarse. So HSE06's response is corrected by two thirds of the change that r²SCAN shows from that mesh to a converged one, since HSE06's electronic permittivity changed by about that share in our tests. Uncorrected, the mean electronic permittivity is 4.21."]}, "run_times": {"this_property": ["HSE06 single point (10 atoms, 24 k-points): 12 s on 16 vCPUs (AMD EPYC).", "HSE06 DFPT permittivity and Born charges with their ground state (10 atoms, 24 k-points): 7.3 min on 16 vCPUs (AMD EPYC).", "r²SCAN DFPT permittivity and Born charges with their ground state (10 atoms, 24 k-points): 27 s on 16 vCPUs (AMD EPYC).", "r²SCAN DFPT permittivity and Born charges with their ground state (10 atoms, 72 k-points, further k-points of its own for the field's response): 17 s on 16 vCPUs (AMD EPYC).", "Together these used 2.2 vCPU-hours."]}}